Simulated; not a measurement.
{"formula": "CaMoO4", "space_group": "C2/m", "property": "Seebeck coefficient against doping and temperature", "of": {"carriers": "holes"}, "method": {"name": "Boltzmann equation at a constant relaxation time, on HSE06's bands with spin–orbit coupling, as our own script fitted them to its levels and r²SCAN's", "program": "The DFT code and BoltzTraP2 26.3.1", "known_error": "In our only tests with gaps over 1 eV in r²SCAN, on three oxides and TiCoSb, whose gaps reach 2.2 eV, it fell short of all 14 measured coefficients, typically by a third."}, "notes": ["BoltzTraP2 interpolated the bands from 55 k-points that symmetry leaves distinct, and misses further points near the edges by about 2 meV.", "Each mass is that of one parabolic band with as many holes and the same conductivity or Seebeck coefficient.", "The values without an axis are for grains of all orientations side by side. In so low a symmetry the axes are the conductivity's principal ones, which are found anew at each doping and temperature.", "While one sign of carrier conducts, the coefficient depends on how the relaxation time changes with energy, and not on its length. The second set of values has scattering in proportion to the density of states, which in doped crystals missed measurements by more, nearly always falling short, and sometimes had the wrong sign.", "Doping only moves the Fermi level in the static crystal's bands, which is crude at 10²¹ per cm³. Phonon drag and polarons are left out, and whether the crystal can be so doped or so heated isn't calculated.", "The remaining notes are on the crystal's structure and ground state.", "In a wide-gap oxide of Ti, V, Nb, Ta, Mo or W, the gap in r²SCAN is typically 0 to 15% below the measured edge of absorption, by our tests."], "caution": "Some of these results are doubtful; see the notes after them.", "structure": {"cell": {"a": 10.997, "b": 10.059, "c": 7.465, "beta": 103.58}, "sites": [["Ca", "4g", 0, 0.1879, 0], ["Ca", "4i", 0.2117, 0, 0.3663], ["Mo", "4h", 0, 0.25, 0.5], ["Mo", "4i", 0.2684, 0, 0.9029], ["O", "4i", 0.1453, 0, 0.0316], ["O", "4i", 0.202, 0, 0.6658], ["O", "8j", 0.0445, 0.1551, 0.3218], ["O", "8j", 0.1272, 0.3491, 0.6037], ["O", "8j", 0.1418, 0.3566, 0.0397]], "relaxed_in": "r²SCAN", "starting_structure": "a guess, made by putting other elements into another crystal's structure, and relaxing or resizing it with learned potentials"}, "values": {"net_doping_per_cm3": [1e+18, 1e+19, 1e+20, 1e+21], "seebeck_coefficient_microvolt_per_K": {"300 K": [748, 550, 351, 154], "600 K": [832, 633, 435, 242], "900 K": [872, 674, 476, 279]}, "seebeck_coefficient_with_scattering_by_density_of_states_microvolt_per_K": {"300 K": [738, 540, 342, 152], "600 K": [823, 625, 427, 234], "900 K": [860, 661, 463, 266]}, "seebeck_coefficient_by_axis_microvolt_per_K": {"best conducting": {"300 K": [737, 538, 339, 136], "600 K": [800, 602, 403, 207], "900 K": [839, 641, 442, 246]}, "second": {"300 K": [756, 558, 359, 165], "600 K": [842, 644, 446, 252], "900 K": [874, 676, 477, 280]}, "third": {"300 K": [831, 634, 438, 265], "600 K": [929, 731, 533, 333], "900 K": [944, 746, 547, 346]}}, "conductivity_over_relaxation_time_1e18_per_ohm_m_s": {"300 K": [0.0015, 0.015, 0.14, 1.2], "600 K": [0.001, 0.01, 0.1, 0.95], "900 K": [0.00088, 0.0088, 0.087, 0.85]}, "conductivity_over_relaxation_time_by_axis_1e18_per_ohm_m_s": {"best conducting": {"300 K": [0.0028, 0.028, 0.28, 2.3], "600 K": [0.0016, 0.016, 0.16, 1.5], "900 K": [0.0012, 0.012, 0.12, 1.1]}, "second": {"300 K": [0.0013, 0.013, 0.13, 1.1], "600 K": [0.00099, 0.0099, 0.099, 0.95], "900 K": [0.00088, 0.0088, 0.088, 0.86]}, "third": {"300 K": [0.00026, 0.0026, 0.026, 0.25], "600 K": [0.00042, 0.0042, 0.043, 0.45], "900 K": [0.00054, 0.0054, 0.054, 0.56]}}, "fermi_level_below_the_valence_band_top_eV": {"300 K": [-0.18, -0.12, -0.06, 0.0], "600 K": [-0.41, -0.29, -0.17, -0.04], "900 K": [-0.65, -0.47, -0.29, -0.11]}, "conductivity_mass_in_electron_masses": {"300 K": [19, 19, 20, 23], "600 K": [28, 28, 28, 30], "900 K": [32, 32, 32, 33]}, "seebeck_mass_in_electron_masses": {"300 K": [7.2, 7.2, 7.1, 6.3], "600 K": [6.8, 6.9, 6.9, 6.8], "900 K": [6.3, 6.3, 6.3, 6.2]}, "highest_power_factor_over_relaxation_time_1e10_W_per_m_K2_s": {"300 K": 3.0, "600 K": 5.6, "900 K": 6.6}, "doping_at_that_power_factor_per_cm3": {"300 K": 6e+20, "600 K": 1e+21, "900 K": 1e+21}, "seebeck_coefficient_at_that_power_factor_microvolt_per_K": {"300 K": 192, "600 K": 242, "900 K": 279}, "gap_of_these_bands_eV": 5.52}, "ground_state": {"method": "r²SCAN", "program": "dft", "energy_above_hull_meV_per_atom": 70, "magnetic_order": "none"}, "notes_on_the_results": {"notes": ["The holes are so heavy that they may hop rather than move in bands, which the calculation assumes.", "The bands are r²SCAN's, corrected by a fit to HSE06's own levels at 36 k-points. Near the edges the fit misses a point that is left out of it by about 1 meV, on average.", "The bands have a gap of 5.52 eV, against a gap of 4.42 eV in r²SCAN with spin–orbit coupling.", "Within 0.3 eV of their top, the valence bands have maxima at Γ (one valley), at the zone-boundary point k = (1, 0, −0.5) (one valley, 0.07 eV lower), at the zone-boundary point k = (1, 0, −0.5) (one valley, 0.10 eV lower), at the zone-boundary point k = (1, 0, −0.5) (one valley, 0.21 eV lower) and further off at other points. Here k is in the reciprocal axes of the conventional cell. Valleys with a barrier of under 15 meV between them count as one.", "The highest power factor is sought among the dopings of 10¹⁷ to 10²¹ per cm³ that give the coefficient the carriers' own sign, and leave the Fermi level within 0.5 eV of the gap. At 600 and 900 K it is still rising at one of those limits.", "The remaining notes are on the crystal's structure and ground state.", "The crystal lies 70 meV per atom above another structure of this formula, a measured one (COD 1570754) in space group I4_1/a."]}, "run_times": {"this_property": ["r²SCAN+SOC single point with band energies, 4 runs (24 atoms, 24 k-points): from 16 s (bands at 6 k-points) to 53 s (bands at 46 k-points) on 16 vCPUs (AMD EPYC), summing to 2.1 min.", "Gaussian-process model of a hybrid's correction to the bands, 3 runs: 1 to 2 s each on 4 vCPUs (AMD EPYC), summing to 5 s.", "HSE06+SOC single point with band energies, 4 runs (24 atoms, 12 k-points, light settings): from 66 s (bands at 6 k-points) to 83 s (bands at 9 k-points) on 32 vCPUs (AMD EPYC), summing to 5.0 min.", "BoltzTraP2, band interpolation and Boltzmann transport (24 atoms, 28 bands, 55 irreducible k-points): 8 s on 4 vCPUs (AMD EPYC).", "BoltzTraP2, band interpolation and search for valleys (24 atoms, 28 bands, 55 irreducible k-points): 2 s on 4 vCPUs (AMD EPYC).", "Together these used 3.2 vCPU-hours."]}}